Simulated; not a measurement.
{"formula": "La2Ni2Al3", "space_group": "C2/m", "property": "Bader charges", "method": {"name": "r²SCAN, with Bader's analysis of the density", "program": "our DFT code", "known_error": "In our tests on over 100 crystals, our DFT code's and VASP's mean charges of an element differed by 0.01 e in the median, and by about 0.3 e at most, in perchlorates, where our DFT code's match a calculation with all the electrons."}, "notes": ["Sites are numbered by element in the order of the structure's list, and are given only where an element's atoms differ by 0.05 e or more.", "A Bader charge is not an oxidation state: in a salt it's usually smaller, and in an alloy it also counts how the atoms share the space.", "Our own script averages the atoms' charges, and gives any maximum of the density on a bond between two like atoms of a non-metal or metalloid to those atoms.", "Electrons between the atoms, as in an electride, count as an atom's unless the density has a maximum there."], "structure": {"cell": {"a": 11.015, "b": 4.095, "c": 7.171, "beta": 121.07}, "sites": [["La", "4i", 0.3655, 0, 0.2253], ["Ni", "4i", 0.3704, 0, 0.7935], ["Al", "2a", 0, 0, 0], ["Al", "4i", 0.1561, 0, 0.4333]], "relaxed_in": "r²SCAN", "starting_structure": "a calculated one from the Alexandria database"}, "values": {"mean_charges_e": {"La": 1.17, "Ni": -2.22, "Al": 0.7}, "charges_of_unlike_sites_e": {"Al1": 0.75, "Al2": 0.67}, "mean_basin_volumes_Å3": {"La": 23.9, "Ni": 23.6, "Al": 14.5}}, "ground_state": {"method": "r²SCAN", "program": "our DFT code", "energy_above_hull_meV_per_atom": 41, "magnetic_order": "none"}, "run_times": {"this_property": ["Our DFT code, r²SCAN single point with Bader charges (7 atoms, 672 k-points): 12 s on 16 vCPUs (AMD EPYC)."]}}